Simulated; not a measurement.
{"title": "Diffusion of Pt through Mo₃Al, by Mo vacancies", "series": ["Guests in Mo₃Al, on the Mo site", "Pt in intermetallic compounds, on a host atom's site"], "method": "Plane-wave PAW DFT in our DFT code, in a neutral periodic cell of the ideal crystal, of fixed size, at 0 K, with no zero-point energy or spin–orbit coupling. The learned potential PET-MAD-S 1.6 proposed starting structures, and gives none of the values. r²SCAN relaxed them with quicker settings: a 2×2×2 k-mesh, a smearing of 0.2 eV, coarser grids, larger cores for a host's late metals, and plane waves that fade out around 390 eV. r²SCAN's energies are single points at those structures, on a 5×5×5 mesh (interpolated from a coarser one) with that cutoff at 570 eV and a search for lower electronic and magnetic states, and are extrapolated from a smearing of 0.1 eV to none. PBEsol, RPBE and optB86b-vdW gave single points on the coarse mesh, with spin only where r²SCAN has moments and with those structures stretched to each one's own lattice, and take r²SCAN's correction for the mesh.", "search": "The potential found 10 forms and tried 50 paths between them. r²SCAN then made 13 relaxations, screened the saddles that could matter by single points, and made 6 climbing-image elastic bands, from bent starts. No saddle's vibrations were calculated. The search allows one vacancy, within 4.7 Å of the guest, and at most one host atom on a wrong site, so it leaves out clusters of vacancies. This is diffusion through the perfect lattice, while in a real film grain boundaries are often much faster.", "definitions": "The migration barrier is the highest saddle of the lowest path found on which the guest can travel without end, over the defect's lowest form. The pair has to travel as a whole, so the vacancy must also get round the guest, or leave it and come back. A binding energy is positive where the two attract. The activation energies are the highest saddle over the lone guest on its site, with and without the cost of making the vacancy, and hold at low temperature while few guests are paired. But where a vacancy costs less than the binding energy, most guests on these sites are paired in equilibrium, so the one with equilibrium vacancies counts from the pair, and equals the migration barrier. Clusters aren't allowed for. A guest that prefers another sort of site has to pay that difference too. A removed host atom goes to a reservoir at either of two limits. Each is where the host meets that pure element (body-centred cubic Mo; face-centred cubic Al) or, if that comes first, where the other element's vacancies cost nothing. Each method has its own limits, which are named as in r²SCAN. These are outer bounds, which ignore antisites, the host's other compounds and any that the guest would form. A relaxation volume is by how much the defect would swell a free crystal, and directions are on the conventional cell's three axes.", "known_errors": "Against measurements, the main method's activation energies with equilibrium vacancies, taken at a pure element's chemical potential or midway between the two and not at these records' narrower limits, were 51% off on average (2.25 eV, and at worst 101% too high, for Mo in MoSi₂) for 10 cases in TiC, ZrC, NbC, NiAl, MoSi₂, TiSi₂, CoSi₂ and TiN, and 9 were too high. That misses our mark for the values. The other functionals erred alike. The cell's size and the search's limits explain a part. The rest, which wasn't tested, is probably that real samples are off stoichiometry, and diffuse by clusters of defects or along boundaries. So diffusion in a real film may be many decades faster. The barrier wasn't checked apart from the other terms. In tests, a final mesh 1.6 times as dense moved 9 barriers by 0.01 eV on average (0.4% of their size, and 0.03 eV at most), and 21 vacancies' formation energies by 0.03 eV on average (1.4% of their size, and 0.13 eV at most). Cells of twice the size moved 14 barriers by 0.09 eV on average (3.0% of their size, and 0.39 eV at most), and 12 vacancies' formation energies by 0.07 eV on average (2.3% of their size, and 0.29 eV at most). VASP in our DFT code's place moved 7 barriers by 0.01 eV on average (0.3% of their size, and 0.02 eV at most), and 4 vacancies' formation energies by 0.01 eV on average (0.3% of their size, and 0.02 eV at most). The search can miss a lower path or form. Of 53 routes that a test searched again, twice as hard and with other potentials, 4 ended with a saddle or a resting form over 0.1 eV lower, and 2 with one that much higher, by up to 23% of the barrier. Binding energies are less sure in proportion. The denser mesh moved 7 of them by 0.03 eV on average (9% of their size, and 0.06 eV at most), and the larger cells moved 10 by 0.04 eV (10%, and 0.14 eV at most).", "doubts": ["Some of these results are doubtful; see the notes after them."], "host": {"name": "Mo₃Al", "structure": "Cr₃Si type (A15)", "space_group": "Pm-3n (223)", "r²SCAN lattice constants, Å": [4.947, 4.947, 4.947], "r²SCAN bulk modulus, GPa": 235, "supercell": "128 sites, at least 13.99 Å from their images", "formation energy, eV per atom": {"r²SCAN": -0.26, "PBEsol": -0.24, "RPBE": -0.23, "optB86b-vdW": -0.23}, "r²SCAN mean Bader charges, e": {"Mo": -0.39, "Al": 1.17}, "r²SCAN chemical potentials, in eV from the pure elements'": {"Mo-rich": {"Mo": 0.0, "Al": -1.03}, "Al-rich": {"Mo": -0.34, "Al": 0.0}}}, "values": {"migration barrier, eV": {"r²SCAN": 3.47, "PBEsol": 3.45, "RPBE": 3.21, "optB86b-vdW": 3.32}, "vacancy's formation energy, eV": {"against pure Mo": {"r²SCAN": 3.36, "PBEsol": 3.35, "RPBE": 3.05, "optB86b-vdW": 3.2}, "Mo-rich": {"r²SCAN": 3.36, "PBEsol": 3.35, "RPBE": 3.05, "optB86b-vdW": 3.2}, "Al-rich": {"r²SCAN": 3.02, "PBEsol": 3.03, "RPBE": 2.74, "optB86b-vdW": 2.9}}, "activation energy with equilibrium vacancies, eV": {"Mo-rich": {"r²SCAN": 5.84, "PBEsol": 5.8, "RPBE": 5.32, "optB86b-vdW": 5.54}, "Al-rich": {"r²SCAN": 5.5, "PBEsol": 5.48, "RPBE": 5.01, "optB86b-vdW": 5.24}}, "binding energy of the lowest pair, eV": {"r²SCAN": 0.99, "PBEsol": 1.0, "RPBE": 0.94, "optB86b-vdW": 0.99}, "activation energy at a fixed concentration of vacancies, eV": {"r²SCAN": 2.48, "PBEsol": 2.45, "RPBE": 2.27, "optB86b-vdW": 2.33}, "r²SCAN binding energy of a pair 4.63 Å apart, partly with the quicker settings, eV": 0.06, "the path's highest hop that moves the guest": {"in which": "the guest moves 3.12 Å", "its top over the lowest pair, eV": {"r²SCAN": 2.74, "PBEsol": 2.78, "RPBE": 2.49, "optB86b-vdW": 2.62}}, "directions": "That barrier is for travel along [0 1 0] or any equivalent. A vacancy that goes further than 4.7 Å from the guest wasn't tried, and might open more directions at that barrier.", "migration barrier in all three dimensions (an upper bound), eV": {"r²SCAN": 3.79, "PBEsol": 3.79, "RPBE": 3.53, "optB86b-vdW": 3.65}, "agreement": "r²SCAN, PBEsol, RPBE and optB86b-vdW put the migration barrier from 3.21 to 3.47 eV, a spread of 7% of r²SCAN's value."}, "rates": {"about": "Each is log₁₀ of a rate in s⁻¹, as ν exp(−E/kT) with that functional's energy. ν is 4.2 THz, the frequency in a sine-shaped well of the limiting hop's r²SCAN height, length and mass. That leaves out the entropy and the number of equivalent hops, which can add two or more decades, and an error of 0.1 eV is 0.75 decades at 400 °C.", "one pair's passages over the highest saddle": {"100 °C": {"r²SCAN": -34.2, "PBEsol": -34.0, "RPBE": -30.7, "optB86b-vdW": -32.3}, "400 °C": {"r²SCAN": -13.4, "PBEsol": -13.2, "RPBE": -11.4, "optB86b-vdW": -12.3}, "800 °C": {"r²SCAN": -3.7, "PBEsol": -3.6, "RPBE": -2.5, "optB86b-vdW": -3.0}}}, "the lowest form, in r²SCAN": {"form": "The guest is on a site of Mo, 0.16 Å from its centre. Empty site: Mo (2.3 Å from the guest).", "guest's nearest atoms' distances, Å": {"Al": [2.61, 2.61, 2.82, 2.82], "Mo": [2.64, 3.0, 3.0, 3.01, 3.01, 3.1, 3.1, 3.1, 3.1]}, "guest's Bader charge, e": -1.83, "guest's Bader volume, Å³": 24.8, "guest's moment, μB": 0.0, "relaxation volume, Å³": -5.0, "atoms around the guest (x y z from it, Å)": "Al -1.13 0.00 -2.35; Al -1.13 0.00 2.35; Mo 2.64 0.00 0.01; Al 1.39 2.45 0.00; Al 1.39 -2.45 0.00; Mo -1.07 2.52 -1.23; Mo -1.06 -2.52 1.24; Mo -1.07 -2.52 -1.23; Mo -1.06 2.52 1.24; Mo 1.39 -1.23 -2.48; Mo 1.39 1.23 -2.48; Mo 1.39 -1.23 2.48; Mo 1.39 1.24 2.48"}, "the highest saddle, in r²SCAN": {"on a hop in which": "an atom of Mo moves 3.13 Å", "that atom's nearest atoms' distances, Å": {"Mo": [2.4, 2.56, 3.06], "Al": [2.46, 2.53], "Pt": [2.57]}, "guest's nearest atoms' distances, Å": {"Mo": [2.57, 2.6, 2.83, 2.84, 2.96, 3.01, 3.15, 3.19, 3.33], "Al": [2.59, 2.63, 2.85, 2.98]}, "guest's moment, μB": 0.0, "relaxation volume, Å³": -0.3, "atoms around the guest (x y z from it, Å)": "Mo -1.98 1.50 -0.67; Al 1.34 -2.22 -0.02; Mo 2.58 0.30 -0.02; Al -1.20 0.29 2.32; Mo -1.14 -2.28 1.23; Mo -1.16 -2.27 -1.26; Al -1.11 0.16 -2.62; Mo 1.31 -0.97 2.47; Al 1.21 2.73 -0.05; Mo 1.35 -0.98 -2.50; Mo 1.30 1.52 2.44; Mo 1.30 1.50 -2.49; Mo -1.26 2.85 1.17"}, "path": {"about": "Energies here are r²SCAN's with the quicker settings, over form A, which is the lowest with the final ones. These hops can be repeated without end, and each round advances the guest by 2.47 Å along [0 1 0] on average.", "forms": {"A": {"energy, eV": 0.0, "form": "The guest is on a site of Mo, 0.16 Å from its centre. Empty site: Mo (2.3 Å from the guest)."}, "B": {"energy, eV": 0.38, "form": "The guest is on a site of Mo, 0.05 Å from its centre. Empty site: Mo (3.1 Å from the guest)."}}, "hops": [{"from": "A", "to": "B", "in which": "an atom of Mo moves 3.13 Å", "top, eV": 3.43}, {"from": "B", "to": "B", "in which": "the guest moves 3.12 Å", "top, eV": 2.77}, {"from": "B", "to": "A", "in which": "an atom of Mo moves 3.13 Å", "top, eV": 3.43}]}, "notes_on_the_results": {"doubts": ["A host atom's hop limits the path, and atoms can take wrong sites well under its top. Cycles with two host atoms on wrong sites weren't tried, so the barrier is an upper bound."]}, "run_times": ["r²SCAN relaxation of the perfect supercell, in our DFT code (128 atoms): 73 s on 16 vCPUs (AMD EPYC).", "r²SCAN single points at the full cutoff, on the fine mesh with a search for lower electronic states, and on the coarse mesh, in our DFT code, 7 runs (127 to 128 atoms): 47 to 60 s each on one H100.", "single points in PBEsol, RPBE, optB86b-vdW, in our DFT code, 4 runs (127 to 128 atoms): 12 to 40 s each on one H100.", "relaxations of a reference crystal or molecule in each functional, in our DFT code, 8 runs (1 to 8 atoms): 6 to 37 s each on 8 vCPUs (AMD EPYC, AMD EPYC 9755, Intel Xeon).", "a search for forms and paths with the learned potential PET-MAD-S 1.6, which only proposes structures (127 atoms): 723 s on 8 vCPUs (AMD EPYC).", "a stretch of the search for the lowest path, which is many r²SCAN relaxations and elastic bands, in our DFT code (127 atoms): 199 s on one H100.", "a search for single sites' forms with the learned potential PET-MAD-S 1.6, which only proposes structures, 2 runs (127 to 128 atoms): 134 to 300 s each on 4 vCPUs (AMD EPYC).", "r²SCAN relaxations of one site, in our DFT code, 2 runs (127 to 128 atoms): 164 to 239 s each on 8 vCPUs (AMD EPYC, AMD EPYC 9755)."]}